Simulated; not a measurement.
{"what": "The least recoil energy that knocks Hf off a surface, as in sputtering and in the ion step of plasma atomic layer etching", "surface": "bare Hf(0001)", "kick": "It's given to the Hf atom, along the outward normal.", "series": "Other records change the material, its ending, the modifier, its coverage, the kicked atoms or the angle.", "method": "Born–Oppenheimer molecular dynamics in plane-wave PAW DFT, with r²SCAN in VASP, a cutoff of 400 eV and no dipole correction. It has a shifted 2×2 mesh, Gaussian smearing of 0.2 eV, whose free energy it follows, and the PAW file Hf_pv.", "search": "The kicked atoms are given one common velocity, and the rest start still, at 0 K. Velocity Verlet moves them on VASP's forces, with no thermostat and a time step that keeps each move under about 0.1 Å. As bonds stretch, the electrons are solved again from spin-polarised starts, and a lower state is taken. A trial near the threshold then goes back to about where that state became the lower. The energy that it still gains is added to the outward motion of the kicked atoms and their ligands. A trial ends once the leading atom has turned back, or has come clear, with whatever it carries, by 2.5 Å more than the covalent radii's sum and at least 4 Å, or by 0.8 Å less once it's over the whole slab and pulled by under 0.2 eV/Å. One that does neither in 1.6 ps or 700 steps, or that nears the slab's next image, counts as not leaving. One that is clear counts as leaving if it has energy to spare. That is its kinetic energy along the normal, less the binding that remains and the numerical drift of the total energy, of which a hot molecule, or one with atoms that weren't kicked, is charged only its rise's share. The binding comes from the slab and the fragment calculated apart, each neutral and as it stands. Kicks are tried until one that takes it off and one that doesn't lie within 6%. That assumes that a stronger kick never does less, which can fail where the atom runs into others or can take them with it. Where that seemed likely, a weaker kick was tried too.", "limits": "This is one site and one direction, and counts only the first flight. What leaves is taken to be neutral, and the electrons stay in their lowest state that was found. Their total spin is free to change, which a real flight may be too quick for, and would then cost more. There are no vibrations, which would spread the threshold, and no spin–orbit coupling, which would lower it for a heavy open-shell atom. It isn't the ion energy at which sputtering begins, since an ion passes on only part of its energy, and that has to be turned outwards.", "check_against_measurements": "Three thresholds in r²SCAN were checked against electron-beam damage. A threshold's largest part is the energy to free an atom, which was checked by 24 elements' cohesive energies, without zero-point or spin–orbit terms. In r²SCAN those are a mean of 0.36 eV (6%) off, and the differences between elements 0.51 eV (25%), of which 94% have the right sign. The three thresholds meet the marks that were set beforehand, but those differences miss theirs, of 20%, so a comparison between elemental solids is rough. Hf's own cohesive energy is 6.42 eV, 0.3% under the measured one (Kittel, 2005).", "slab": "Hf₆₀, over 105 Å². The slab was cut from the bulk crystal, with 5 atomic layers. The lowest 2 are held at the bulk's places. Its lattice is r²SCAN+rVV10's, from our DFT code. Its free atoms were relaxed in r²SCAN in VASP, to a largest force of 0.04 eV/Å. The relaxation was local, and in this one cell, so it can miss a reconstruction of the real face.", "threshold_in_r²SCAN": {"eV": 8.48, "between_eV": [8.377, 8.838], "found": "where the spare energy vanishes, by interpolation", "the_Hf_leaves_just_above_it_as": "Hf", "ratio_to_the_frozen_removal_energy": 1.09}, "doubts": ["Some of these results are doubtful; see the notes after them."], "the_kicked_atoms": {"about": "In r²SCAN, before the kick. Bonds are judged by distance, up to 1.25 times the covalent radii's sum, but none is counted between a compound's cations, and only one for an H on a non-metal. Bader's charges scatter by about 0.1 e between like atoms.", "kicked_mass_Da": 178.5, "depth_of_the_Hf_under_the_highest_atom_Å": 0.0, "bonds_to_the_rest_Å": {"Hf–Hf": [3.0, 3.0, 3.01, 3.17, 3.17, 3.18, 3.19, 3.2, 3.2]}, "Bader_charges_e": {"the_kicked_Hf": -0.16, "mean_of_the_atoms_that_hold_it": {"Hf": -0.04}}, "the_slab's_moment_μB": 12.29}, "frozen_removal_energy": {"about": "The energy to take the kicked atoms far away with every atom frozen, theirs and the slab's, as single points on the r²SCAN structure. The slab and the free atoms are each neutral, and each the lowest that a few starting spins led to. The other methods start from r²SCAN's electronic states, and only rVV10 has long-range dispersion. Nothing relaxes, so it's more than a desorption energy.", "eV": {"r²SCAN": 7.79, "r²SCAN+rVV10": 8.11, "PBEsol": 8.39, "RPBE": 7.01}, "the_methods": "agree that it costs energy", "spread_eV": 1.38, "spread_%_of_r²SCAN's": 17.7, "moments_in_r²SCAN_μB": {"free Hf": 2, "the slab that is left": 8.87}, "note": "The slab that is left has 0.3 μB in PBEsol and 0.2 μB in RPBE."}, "trials_in_r²SCAN": [{"kick_eV": 8.377, "outcome": "Hf comes clear, but would fall back", "after_fs": 493, "steps_calculated": 102, "highest_rise_Å": 5.15, "kinetic_energy_along_the_normal_eV": 0.03, "binding_that_remains_eV": 0.17, "spare_eV": -0.12, "gained_by_changes_of_spin_state_eV": 0.07, "drift_of_the_total_energy_%_of_the_kick": -0.1}, {"kick_eV": 8.838, "outcome": "Hf leaves", "after_fs": 330, "steps_calculated": 80, "highest_rise_Å": 5.19, "kinetic_energy_along_the_normal_eV": 0.53, "binding_that_remains_eV": 0.18, "spare_eV": 0.41, "gained_by_changes_of_spin_state_eV": 0.07, "drift_of_the_total_energy_%_of_the_kick": -0.7}, {"kick_eV": 11.27, "outcome": "Hf leaves", "after_fs": 210, "steps_calculated": 68, "highest_rise_Å": 5.19, "kinetic_energy_along_the_normal_eV": 3.07, "binding_that_remains_eV": 0.19, "spare_eV": 2.94, "gained_by_changes_of_spin_state_eV": 0.08, "drift_of_the_total_energy_%_of_the_kick": -0.5}], "the_slowest_flight_that_left": {"about": "In r²SCAN, after the kick of 8.838 eV. The rise, the kinetic energy and the pull are along the normal, for the centre of mass of the kicked atoms with any ligands that hung on them, less any that have broken away. Their moment is that within the PAW spheres, which hold only part of it.", "columns": ["fs", "rise_Å", "kinetic_energy_eV", "the_cell's_potential_energy_eV", "pull_back_eV_per_Å", "moment_μB"], "rows": [[16.92, 0.52, 8.31, 0.49, 1.55, 0.29], [35.35, 1.05, 7.37, 1.39, 2.05, 0.59], [51.73, 1.5, 6.41, 2.25, 2.28, 0.94], [73.19, 2.04, 5.09, 3.5, 2.64, 1.11], [97.74, 2.57, 3.71, 4.88, 2.48, 1.2], [121.7, 3.01, 2.67, 5.95, 2.19, 1.32], [156.13, 3.53, 1.68, 6.89, 1.62, 1.3], [198.13, 4.03, 1.04, 7.36, 0.92, 1.3], [246.13, 4.5, 0.75, 7.56, 0.44, 1.34], [306.13, 5.0, 0.57, 7.79, 0.25, 1.35]], "hardest_pull_eV_per_Å": 2.7, "at_a_rise_of_Å": 2.21, "as_Hf_comes_clear": {"angle_from_the_normal_deg": 2, "kinetic_energy_of_its_sideways_motion_eV": 0.0, "kinetic_energy_of_the_slab_eV": 0.36, "largest_move_of_an_atom_of_the_slab_Å": 0.25}}, "least_energy_of_a_particle_that_could_give_the_kick": {"about": "By the kinematics of one elastic head-on collision, from the r²SCAN threshold. They hold only for one direct hit from behind the atom, as by an electron that has crossed a thin foil, and aren't thresholds for a plasma's ions.", "an_ion_eV": {"He": 98.9, "Ne": 23.2, "Ar": 14.2, "Kr": 9.75, "Xe": 8.68}, "an_electron_keV": 472.0}, "tests_of_the_method": {"The frozen removal energy in r²SCAN on a shifted 4×4 mesh": {"eV": 7.81, "difference_eV": 0.02, "difference_%": 0.3}}, "structure": {"about": "In Å, with atoms counted from 0.", "cell": [[11.037, 0.0, 0.0], [-5.518, 9.558, 0.0], [0.0, 0.0, 24.1]], "symbols": ["Hf", "Hf", "Hf", "Hf", "Hf", "Hf", "Hf", "Hf", "Hf", "Hf", "Hf", "Hf", "Hf", "Hf", "Hf", "Hf", "Hf", "Hf", "Hf", "Hf", "Hf", "Hf", "Hf", "Hf", "Hf", "Hf", "Hf", "Hf", "Hf", "Hf", "Hf", "Hf", "Hf", "Hf", "Hf", "Hf", "Hf", "Hf", "Hf", "Hf", "Hf", "Hf", "Hf", "Hf", "Hf", "Hf", "Hf", "Hf", "Hf", "Hf", "Hf", "Hf", "Hf", "Hf", "Hf", "Hf", "Hf", "Hf", "Hf", "Hf"], "positions": [[-1.839, 6.372, 2.0], [3.679, 0.0, 2.0], [0.92, 1.593, 2.0], [0.92, 4.779, 2.0], [0.92, 7.965, 2.0], [3.679, 3.186, 2.0], [3.679, 6.372, 2.0], [9.197, 0.0, 2.0], [6.438, 1.593, 2.0], [6.438, 4.779, 2.0], [-4.599, 7.965, 2.0], [-1.839, 3.186, 2.0], [-0.92, 4.779, 4.513], [-0.92, 7.965, 4.513], [1.839, 0.0, 4.513], [1.839, 3.186, 4.513], [1.839, 6.372, 4.513], [4.599, 1.593, 4.513], [4.599, 4.779, 4.513], [4.599, 7.965, 4.513], [7.358, 0.0, 4.513], [7.358, 3.186, 4.513], [-3.679, 6.372, 4.513], [-0.92, 1.593, 4.513], [-1.841, 6.369, 7.042], [3.678, -0.003, 7.041], [0.918, 1.591, 7.041], [0.917, 4.775, 7.042], [0.918, 7.962, 7.041], [3.677, 3.182, 7.04], [3.677, 6.368, 7.042], [9.196, -0.003, 7.041], [6.436, 1.589, 7.042], [6.435, 4.775, 7.042], [-4.601, 7.962, 7.041], [-1.841, 3.183, 7.041], [-0.918, 4.783, 9.622], [-0.919, 7.972, 9.616], [1.845, 0.009, 9.62], [1.842, 3.19, 9.626], [1.841, 6.377, 9.618], [4.601, 1.597, 9.626], [4.602, 4.786, 9.62], [4.594, 7.967, 9.623], [7.36, 0.004, 9.623], [7.362, 3.19, 9.618], [-3.674, 6.369, 9.623], [-0.914, 1.597, 9.616], [-1.833, 6.378, 11.995], [3.677, -0.013, 11.993], [0.909, 1.585, 11.993], [0.924, 4.786, 11.989], [0.918, 7.958, 11.988], [3.682, 3.191, 11.992], [3.678, 6.363, 11.993], [9.201, 0.008, 11.995], [6.442, 1.6, 11.989], [6.43, 4.773, 11.992], [-4.599, 7.964, 11.981], [-1.845, 3.181, 11.988]], "held_atoms": [0, 1, 2, 3, 4, 5, 6, 7, 8, 9, 10, 11, 12, 13, 14, 15, 16, 17, 18, 19, 20, 21, 22, 23], "kicked_atoms": [48], "direction_of_the_kick": [0, 0, 1], "moves_of_over_0.2_Å_by_the_end_of_the_trial_at_8.838_eV": {"Hf 48": [0.05, 0.03, 5.19], "Hf 49": [-0.01, 0.19, 0.16], "Hf 51": [0.15, -0.1, 0.15], "Hf 52": [0.16, 0.09, 0.16], "Hf 57": [-0.14, -0.08, 0.16], "Hf 58": [-0.15, 0.09, 0.17], "Hf 59": [0.0, -0.17, 0.17]}}, "notes_on_the_results": {"doubts": ["r²SCAN gives this metal's slab magnetic moments, which the real one probably lacks."]}, "run_times": ["r²SCAN relaxation in VASP (60 atoms): 6,345 s on 32 vCPUs (AMD EPYC).", "single point in VASP (r²SCAN), 7 runs (59 to 60 atoms): 4,548 to 16,942 s each on 32 vCPUs (AMD EPYC, Intel Xeon).", "single points of a free atom or molecule in VASP, in several spin states (r²SCAN) (1 atoms): 712 s on 16 vCPUs (Intel Xeon).", "a leg of a r²SCAN trajectory in VASP, 21 runs (60 atoms): 4,194 to 12,997 s each on 32 vCPUs (AMD EPYC, Intel Xeon).", "single points in VASP (r²SCAN, r²SCAN+rVV10, PBEsol, RPBE), 2 runs (59 to 60 atoms): 4,543 to 7,617 s each on 32 vCPUs (AMD EPYC).", "single points of a free atom or molecule in VASP, in several spin states (r²SCAN, r²SCAN+rVV10, PBEsol, RPBE) (1 atoms): 642 s on 16 vCPUs (AMD EPYC).", "r²SCAN single point in VASP, with Bader's charges by critic2 (60 atoms): 3,752 s on 32 vCPUs (AMD EPYC)."]}